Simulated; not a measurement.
{"step": "SiBr3Cl* → SiBr3* + Cl*", "face": "tetragonal MoSi₂(110)", "about": "Part of a network of reactions for the thermal atomic layer deposition of MoSi2 on itself. The slab was cut from the crystal at rev-vdW-DF2's lattice (a = 3.215, c = 7.867 Å), and is 6.8 Å thick, with its lowest 50% of atoms held and Mo and Si outermost. In rev-vdW-DF2 its surface energy is 8% above that of the lowest face that was tried, (112), at chemical potentials midway between those of the film's equilibria with its two neighbouring solids. In rev-vdW-DF2's tests of this slab with Cl, CO and an adatom, a finer k-mesh than the energies' moved an energy of adsorption by up to 0.005 eV (0.2%), a wider cell (where the site was the same) by 0.007 eV (0.3%), and more held layers by 0.04 eV (2.1%), where the percentages are of those energies' mean size. The film is taken to be this form of the crystal, though it may grow in another, or be amorphous.", "method": "Plane-wave PAW DFT in our DFT code. rev-vdW-DF2 made the structures and vibrations, from starts that learned potentials proposed, and r²SCAN+rVV10, optB88-vdW and RPBE are single points on those structures. optB88-vdW is close kin to rev-vdW-DF2, so their agreement shows little, and RPBE has no dispersion, so it binds large fragments too weakly. A star marks what is adsorbed. Each fragment is alone in its cell on a clean face, where a film that grows is crowded and rough. Energies are electronic, with no zero-point energy unless they say so. The slab is Mo28Si56, with its lowest 42 atoms held, in a cell of 1.25 nm² by 25 Å, with a dipole correction. Its k-mesh is 2×2 shifted for structures and 3×3 for energies, which are extrapolated from a Gaussian smearing of 0.2 eV. Each energy had a search for lower electronic states. rev-vdW-DF2's also tested for a magnet, and the other methods have spin only where it found one. Wavenumbers are with the slab held still, so by the reduced mass the stretch of a bond to one of its atoms is too low, by up to about half where that atom is much the lighter. Reactants and products are each at their lowest found, and apart, from runs that aren't among those timed here. For a metal complex that any cycle doses, a whole silane, H2, O2, O3 and N2O, that is only among the forms in which it lands from the gas. Free molecules and solids were relaxed in rev-vdW-DF2 too, in cells and meshes of their own, and each method has one cutoff for them and the slab. Atoms count as bonded within 1.22 times the sum of their covalent radii plus 0.1 Å, and hollows of different stacking aren't told apart.", "search": "The learned potential PET-MAD began 18 scans and 40 guesses with the bonds half made, and refined the lowest, which it also tried at 24 other places. Another learned potential climbed from 32 copies of the lowest tops. DFT tried 3 of the lowest paths, and a lower one may exist. Moves between sites and conformers are taken to be faster than the step. One calculator jumped between all these structures, which is the likely cause of any warning on its trajectory's energy.", "known_errors": ["Against 15 barriers of small molecules on Ru, Rh, Ir and NiAl, derived from measurements (three are those of functionals that match molecular beams, one of them RPBE), the mean absolute error was 0.41 eV (46% of the mean size) in rev-vdW-DF2, 0.50 (55%) in r²SCAN+rVV10, 0.35 (39%) in optB88-vdW and 0.16 (18%) in RPBE. On average rev-vdW-DF2 put the 7 from the gas 0.56 eV (77%) too low, the 5 splittings on the surface 0.29 eV (31%) too low and the 3 recombinations 0.28 eV (22%) too high. In rev-vdW-DF2, 29 differences between them of over 0.2 eV (0.87 on average) were 58% off, and 86% had the right sign. So rev-vdW-DF2 missed our pass mark (0.2 eV and 25%, with differences under 50% off and 85% right in sign). RPBE met it. Trends between faces are barely tested. No measured case had a halogen, a precursor or a large ligand, or was on Mo or a silicide.", "A random 162 steps were searched again on PET-MAD alone, about three times as hard and from another seed. In rev-vdW-DF2 its top was over 0.1 eV lower (about 14% of a typical barrier) in 24, and that much higher in 11. Only 10 of the lower ones were converged saddles that lead to the products, and those were at most 0.5 eV lower.", "As a test of the program alone, VASP made r²SCAN+rVV10 single points on the same structures for 1099 steps of smaller fragments without spin. Its barriers differed from our DFT code's by a mean 0.004 eV (0.6% of their mean size), and by at most 0.03."], "outcome": "The top is a saddle that was converged on DFT's forces, with a negative curvature along its mode. DFT relaxations from its two sides gave the structures before and after it. Those could stop at 0.05 eV/Å, so either may be a shelf and no true minimum.", "top_above_the_reactants_eV": {"rev-vdW-DF2": 0.41, "r²SCAN+rVV10": 0.43, "optB88-vdW": 0.4, "RPBE": 0.36, "range": "0.07 eV, 18% of their mean size (0.03 eV without RPBE)"}, "top_above_the_free_molecule_eV": {"rev-vdW-DF2": -2.07, "r²SCAN+rVV10": -1.88, "optB88-vdW": -2.1, "RPBE": -0.56, "range": "1.54 eV, 93% of their mean size (0.22 eV without RPBE)", "signs": "agree"}, "reaction_energy_eV": {"rev-vdW-DF2": -0.44, "r²SCAN+rVV10": -0.43, "optB88-vdW": -0.41, "RPBE": -0.48, "range": "0.07 eV, 16% of their mean size (0.03 eV without RPBE)", "signs": "agree"}, "rates": {"about": "By transition-state theory, at kT/h over the highest in free energy of the top and the two sides, with no tunnelling, diffusion or count of equivalent paths. Where two fragments meet, a constant is per site, and is to be multiplied by both coverages. The adsorbate's atoms vibrate harmonically on a rigid slab, with imaginary modes and those under 50 cm⁻¹ raised to that, which understates the entropy of what is loosely bound.", "°C": [200, 300, 400], "forward": {"rev-vdW-DF2_zero_point_change_to_the_top_eV": -0.01, "rev-vdW-DF2_prefactor_over_the_top_at_300_°C_per_s": "3.1e+12", "log10_rate_constant_per_s": {"rev-vdW-DF2": [8.2, 9.0, 9.5], "r²SCAN+rVV10": [8.0, 8.8, 9.3], "optB88-vdW": [8.2, 9.0, 9.5], "RPBE": [8.7, 9.4, 9.8], "range": [0.7, 0.6, 0.5], "range_without_RPBE": [0.2, 0.2, 0.2]}}, "backward": {"rev-vdW-DF2_zero_point_change_to_the_top_eV": 0.0, "rev-vdW-DF2_prefactor_over_the_top_at_300_°C_per_s": "1.4e+12", "log10_rate_constant_per_s": {"rev-vdW-DF2": [3.1, 4.7, 5.8], "r²SCAN+rVV10": [2.9, 4.5, 5.7], "optB88-vdW": [3.4, 4.9, 6.0], "RPBE": [3.2, 4.7, 5.8], "range": [0.5, 0.4, 0.3], "range_without_RPBE": [0.5, 0.4, 0.3]}}, "from_the_gas": {"about": "Of an ideal gas that is trapped at every collision, and then either leaves or takes this step, on 15 sites a nm².", "collisions_per_site_and_s_at_10_Pa": [4600.0, 4200.0, 3900.0], "log10_chance_per_collision": {"rev-vdW-DF2": [0.0, 0.0, 0.0], "r²SCAN+rVV10": [0.0, 0.0, 0.0], "optB88-vdW": [0.0, 0.0, 0.0], "RPBE": [0.0, -0.2, -0.5], "range": [0.0, 0.2, 0.5], "range_without_RPBE": [0.0, 0.0, 0.0]}}}, "in_rev-vdW-DF2": {"apart": {"SiBr3Cl*": "Si to 1 Si; Br to 1 Mo (×3)", "SiBr3*": "Br to 1 Mo (×2); Si to 1 Mo and 1 Si", "Cl*": "Cl to 1 Mo"}, "along_the_path": {"before": {"eV_against_the_top_on_the_structures_mesh": -0.28, "parting_Cl1–Si2_Å": 2.34, "bonded": "Cl to 1 Mo; Si to 1 Si; Br to 1 Mo (×2)"}, "top": {"eV_against_the_top_on_the_structures_mesh": 0.0, "parting_Cl1–Si2_Å": 3.82, "bonded": "Cl to 1 Mo; Si to 1 Si; Br to 1 Mo (×2)"}, "after": {"eV_against_the_top_on_the_structures_mesh": -0.01, "parting_Cl1–Si2_Å": 4.03, "bonded": "Cl to 1 Mo and 1 Si; Si to 1 Si; Br to 1 Mo (×2)"}}, "at_the_top": {"bonds_to_the_slab_Å": {"Cl1–Mo(s)": [2.51], "Si2–Si(s)": [2.4], "Br3–Mo(s)": [2.75], "Br4–Mo(s)": [2.75]}, "own_bonds_Å": {"Si2–Br3": 2.4, "Si2–Br4": 2.4, "Si2–Br5": 2.25}, "bader_charge_e": -1.01, "bader_charges_e": {"Cl1": -0.6, "Si2": 1.25, "Br3": -0.54, "Br4": -0.54, "Br5": -0.59}, "work_function_eV": {"clean": 4.45, "with_it": 4.88}, "d_band_centre_of_the_bonded_atoms_when_clean_eV": -0.11, "largest_move_of_a_slab_atom_Å": 0.15, "wavenumbers_cm-1": "8i 32 42 44 71 78 86 99 118 121 129 234 283 302 418", "structure_Å": "Cl1 0.00 0.00 2.28; Si2 3.75 -0.73 2.52; Br3 5.41 1.00 2.68; Br4 4.69 -2.93 2.67; Br5 2.71 -0.55 4.51; Mo(s) 0.98 -0.20 -0.02; Si(s) 3.56 -0.70 0.12; Mo(s) 5.35 1.27 -0.06; Mo(s) 4.50 -3.18 -0.06"}}, "run_times": ["a search for a fragment's poses with the learned potential PET-MAD (89 atoms): 810 s on 16 vCPUs (AMD EPYC).", "a search for a step's saddles with the learned potential PET-MAD (89 atoms): 1,506 s on 16 vCPUs (Intel Xeon).", "rev-vdW-DF2 search for a saddle and its ends in our DFT code, with the learned potential PET-MAD choosing the steps, 2 runs (89 atoms): 307 to 430 s each on 16 vCPUs (AMD EPYC, Intel Xeon).", "rev-vdW-DF2 relaxation of a slab in our DFT code (84 atoms): 23 s on 16 vCPUs (AMD EPYC).", "rev-vdW-DF2 single point on a slab in our DFT code, with a search for lower electronic states, 3 runs (84 to 89 atoms): 23 to 313 s each on 16 vCPUs (AMD EPYC).", "r²SCAN+rVV10 single point on a slab in our DFT code, with a search for lower electronic states, 2 runs (84 to 89 atoms): 89 to 119 s each on 16 vCPUs (AMD EPYC).", "optB88-vdW single point on a slab in our DFT code, with a search for lower electronic states, 2 runs (84 to 89 atoms): 34 to 94 s each on 16 vCPUs (AMD EPYC, Intel Xeon).", "RPBE single point on a slab in our DFT code, with a search for lower electronic states, 2 runs (84 to 89 atoms): 34 to 37 s each on 16 vCPUs (AMD EPYC, Intel Xeon).", "searches for saddles and their ends with a learned potential, and not DFT (89 atoms): 12 s on one shared H100.", "rev-vdW-DF2 force constants of an adsorbate by finite differences in our DFT code (89 atoms): 365 s on 16 vCPUs (Intel Xeon)."]}